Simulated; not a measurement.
{"formula": "Tl2Ag(CO3)2", "space_group": "C2/m", "property": "magnetic ground state among collinear orders", "method": {"name": "r²SCAN", "program": "dft", "known_error": "On insulators without a U in our tests, it told rightly whether a magnet has a net moment or is an antiferromagnet in 124 of 135, missed measured ordered moments by 0.4 μB on average, and gave an order to 9 of 22 that really have none. Its competing phases and elements may have used any of our builds. Put on one zero, their energies agreed within 0.13 meV per atom in nine of ten, but about one magnetic run in fifty ended in another state."}, "notes": ["The moments are spins alone, and a site's is that within a sphere whose radius is about 0.4 of its atom's shortest bond.", "A label such as O2 counts that element's sites, in the structure's order.", "The values with spin–orbit coupling rest on a further run, with no atom moved and the spins started along c. All the others leave it out."], "caution": "Some of these results are doubtful; see the notes after them.", "values": {"magnetic_order": "antiferromagnetic", "kind_of_order_is_decided_in_this_method": true, "net_moment_μB_per_formula_unit": 0.0, "site_moments_μB": {"Ag": [0.25, -0.25], "O2": [0.04, -0.04]}, "with_spin_orbit": {"sizes_of_spin_moments_μB": {"Ag": 0.26}}, "without_it_on_the_same_k_points": {"sizes_of_spin_moments_μB": {"Ag": 0.26}}, "list_of_orders": [{"order": "the ground state's order (spins opposed in all of the Ag–Ag pairs at 5.21 Å and none at 6.58 Å)", "energy_meV_per_magnetic_atom": -7.0}, {"order": "spins opposed in all of the Ag–Ag pairs at 5.21 Å and all at 6.58 Å", "energy_meV_per_magnetic_atom": -5.4}, {"order": "parallel spins (0.1 μB on Ag)", "energy_meV_per_magnetic_atom": 0}]}, "structure": {"cell": {"a": 11.335, "b": 5.207, "c": 6.585, "beta": 118.05}, "sites": [["Tl", "4i", 0.1845, 0, 0.7053], ["Ag", "2a", 0, 0, 0], ["C", "4i", 0.4897, 0, 0.7725], ["O", "4i", 0.3873, 0, 0.1639], ["O", "8j", 0.0803, 0.2893, 0.2638]], "relaxed_in": "r²SCAN", "starting_structure": "a calculated one from the Alexandria database"}, "ground_state": {"method": "r²SCAN", "program": "dft", "energy_above_hull_meV_per_atom": 26}, "notes_on_the_results": {"notes": ["By their coarse meshes of k-points, the list's energies can be several meV off.", "Spins are opposed in all of the Ag–Ag pairs at 5.21 Å and in half at 6.24 Å. The spins form alternating (110) layers, 4.6 Å apart.", "This is the lowest state found from seven collinear starts. The list's distances and energies, per Ag, are from rougher runs with fewer k-points, on the structure relaxed from parallel spins. With the two compared states relaxed and with the full k-points, this state lies 17.4 meV per Ag below parallel spins. In the list, the state at 0 is a metal.", "In r²SCAN, a gap as narrow as this crystal's is often half the real one, or less."]}}